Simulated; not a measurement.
{"formula": "CsSO3F", "space_group": "P2_1/c", "property": "orbital make-up of the electronic states", "method": {"name": "r²SCAN, with Löwdin's projections of the states", "program": "our DFT code", "known_error": "In our tests on 61 crystals, our DFT code and VASP agreed within 0.05 eV on a centre and 1 point on a share nine times in ten, but another choice of orbitals often changes a share by 10 to 60% of itself, and typically moves a centre by 0.1 eV, or by 0.3 for an early metal's d and 0.7 for a metal's p."}, "notes": ["Our DFT code projects the states on free atoms' orbitals, made orthogonal by Löwdin's method, and our own script averages over energy, so counts and shares are approximate.", "A shell's centre is the mean energy of the middle 80% of its filled states, over all its element's atoms, and its marks are the means around their 10% and 90% points. Its count includes its share of the bonds, so a formally empty shell has one too.", "What a shell has below the lowest energy that is counted, as in the 2s bands of N, O and F, is left out, so its count can be short.", "Energies are from the valence-band top, and states are counted down to −12 eV, or −17 for Cs 5p. A shell may have gaps between its marks, so its centre is a mean and needn't be a level. Weight in a distant band can pull a mark far out, and the centre too.", "The shares of the highest filled and the lowest empty state are means over any states that are degenerate with them. Those within 0.3 eV can differ, since a flatter band nearby can outweigh that state.", "The empty d shell of Cs isn't projected on, so the other atoms' shares take in part of that weight.", "These states are calculated without spin–orbit coupling, which would split Cs 5p.", "The remaining notes are on the crystal's structure and ground state.", "The gap in r²SCAN is typically 20 to 30% too narrow, by our tests."], "caution": "Some of these results are doubtful; see the notes after them.", "values": {"filled_shells": {"Cs 5p": {"electrons_per_atom": 6.0, "centre_eV": -5.3, "lower_mark_eV": -6.0, "upper_mark_eV": -4.3}, "S 3p": {"electrons_per_atom": 1.3, "centre_eV": -5.8, "lower_mark_eV": -8.5, "upper_mark_eV": -2.7}, "O 2p": {"electrons_per_atom": 4.9, "centre_eV": -2.45, "lower_mark_eV": -6.2, "upper_mark_eV": -0.3}, "F 2p": {"electrons_per_atom": 5.5, "centre_eV": -4.65, "lower_mark_eV": -8.6, "upper_mark_eV": -2.2}}, "shares_within_0.3_eV_of_the_valence_band_top_percent": {"O 2p": 99, "the rest": 1}, "shares_within_0.3_eV_of_the_conduction_band_bottom_percent": {"O 2p": 6, "F 2p": 3, "S 3p": 1, "the rest": 91}, "shares_of_the_highest_filled_state_percent": {"O 2p": 99, "the rest": 1}, "shares_of_the_lowest_empty_state_percent": {"O 2p": 5, "F 2p": 2, "the rest": 92}}, "structure": {"cell": {"a": 7.935, "b": 7.89, "c": 8.14, "beta": 118.2}, "sites": [["Cs", "4e", 0.2358, 0.1096, 0.2419], ["S", "4e", 0.2383, 0.5915, 0.2326], ["O", "4e", 0.0967, 0.7127, 0.1144], ["O", "4e", 0.1855, 0.0094, 0.8492], ["O", "4e", 0.336, 0.4997, 0.149], ["F", "4e", 0.4064, 0.7123, 0.3817]], "relaxed_in": "r²SCAN", "starting_structure": "a calculated one from the Materials Project"}, "ground_state": {"method": "r²SCAN", "program": "our DFT code", "energy_above_hull_meV_per_atom": 0, "magnetic_order": "none"}, "notes_on_the_results": {"notes": ["The highest energy at which Cs 5p holds most of the states is −4.78 eV, and the next band begins 0.75 eV above that.", "The rest of the states lies in shells that aren't named, such as most elements' outer s, or in no orbital, as between the atoms. At the conduction-band bottom it is so large that the named shells are a poor description. Most metals' empty p shells aren't projected on, so their neighbours' counts and shares take in part of that weight.", "The remaining notes are on the crystal's structure and ground state.", "The crystal's relaxation moved far from the starting structure."]}, "run_times": {"this_property": ["Our DFT code, r²SCAN single point with density of states (24 atoms, 4×4×4 k-mesh, 448-point k-mesh for the density of states): 43 s on 16 vCPUs (AMD EPYC)."]}}